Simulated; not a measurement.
{"formula": "Pr4Mg7Ge6", "space_group": "C2/m", "property": "relaxed structure and formation energy", "method": {"name": "r²SCAN", "program": "our DFT code", "known_error": "On compounds of trivalent lanthanides with 4f in the core in our tests, it missed measured volumes by 1.5% and five formation enthalpies by 0.1 eV per atom on average. Its competing phases and elements may have used one too. Put on one zero, their energies agreed within 0.13 meV per atom in nine of ten, but about one magnetic run in fifty ended in another state."}, "notes": ["A learned potential took the relaxation's first steps, and DFT finished it. No distortion of lower symmetry was looked for, except any that an order of spins or orbitals brings, so the crystal may be unstable against one.", "The hull is built from a list of measured and predicted phases of these elements, in the same method. Most of those were relaxed by a learned potential and then loosely by DFT, which in a few left the potential's cell as it was.", "The states at the Fermi level are averaged over about 0.1 eV.", "A label such as Pr1 counts that element's sites, in the structure's order.", "The formation energy is relative to double hcp Pr, hcp Mg and diamond Ge.", "Our list of phases has no other structure of this formula, so none was compared.", "Pr is calculated as trivalent, with its 4f electrons held in the core, so their moment and levels are left out. Its PAW file is pslibrary's, regenerated with an added f projector that was set by agreement with VASP.", "Holding 4f in the core leaves false steps in formation energy from one lanthanide to the next. The energy above the hull mostly cancels these steps. A frozen 4f shell overstates the lanthanides' contraction. In our r²SCAN tests against measured cells, insulators' volumes were typically 2% too large with Pr or Nd and 1 to 2% too small with Dy to Tm, against 0.5% too large with Y, La or Lu."], "caution": "Some of these results are doubtful; see the notes after them.", "structure": {"cell": {"a": 16.764, "b": 4.435, "c": 12.575, "beta": 122.41}, "sites": [["Pr", "4i", 0.1301, 0, 0.3408], ["Pr", "4i", 0.2332, 0, 0.1127], ["Mg", "2a", 0, 0, 0], ["Mg", "4i", 0.1889, 0, 0.6551], ["Mg", "4i", 0.4389, 0, 0.1042], ["Mg", "4i", 0.4605, 0, 0.3614], ["Ge", "4i", 0.1067, 0, 0.8103], ["Ge", "4i", 0.3516, 0, 0.4731], ["Ge", "4i", 0.3799, 0, 0.849]], "relaxed_in": "r²SCAN", "before_relaxation": {"source": "a calculated one from the Materials Project", "space_group": "C2/m", "cell": {"a": 16.753, "b": 4.43, "c": 12.574, "beta": 122.45}, "sites": [["Pr", "4i", 0.1296, 0, 0.3405], ["Pr", "4i", 0.233, 0, 0.1132], ["Mg", "2a", 0, 0, 0], ["Mg", "4i", 0.1896, 0, 0.6546], ["Mg", "4i", 0.438, 0, 0.104], ["Mg", "4i", 0.4601, 0, 0.3614], ["Ge", "4i", 0.1076, 0, 0.8104], ["Ge", "4i", 0.3518, 0, 0.4738], ["Ge", "4i", 0.3806, 0, 0.8495]]}}, "values": {"formation_energy_eV_per_atom": -0.641, "energy_above_hull_meV_per_atom": 0, "band_gap_eV": 0.0, "states_at_fermi_level_per_eV_per_atom": 0.42, "unenhanced_sommerfeld_coefficient_mJ_per_K2_per_mol_of_atoms": 0.99, "density_g_per_cm3": 4.92, "volume_Å3_per_atom": 23.22, "magnetic_order_without_4f_moments": "none", "kind_of_order_is_decided_in_this_method": false, "list_of_orders": [{"order": "parallel spins", "energy_meV_per_magnetic_atom": -4.4}, {"order": "no moments", "energy_meV_per_magnetic_atom": 0}], "dimensions_of_bonding": 3, "is_polar": false, "nearest_neighbours_Å": {"Mg–Ge": 2.61, "Pr–Ge": 3.12}, "neighbours": {"Pr1": "6 Ge at 3.12 to 3.36 Å and 8 Mg at 3.52 to 3.74 Å", "Pr2": "5 Ge (2 at 3.12 and 3 at 3.21 Å), 7 Mg at 3.33 to 3.51 Å and 2 Pr at 3.87 Å [1 more Ge at 3.85 Å]", "Mg1": "4 Ge at 2.91 Å, 4 Mg at 3.02 Å and 4 Pr (2 at 3.37 and 2 at 3.62 Å)", "Mg2": "4 Ge (2 at 2.61, 1 at 2.80 and 1 at 2.93 Å), 2 Mg at 3.27 Å and 3 Pr (2 at 3.33 and 1 at 3.52 Å)", "Mg3": "4 Ge (2 at 2.75, 1 at 2.77 and 1 at 2.81 Å), 3 Mg (2 at 3.02 and 1 at 3.06 Å) and 3 Pr (2 at 3.50 and 1 at 3.51 Å)", "Mg4": "4 Ge (1 at 2.69, 1 at 2.84 and 2 at 2.87 Å), 4 Mg (1 at 2.99, 1 at 3.06 and 2 at 3.27 Å) and 3 Pr (1 at 3.40 and 2 at 3.72 Å)", "Ge1 and Ge3": "5 Mg at 2.75 to 2.93 Å and 4 Pr at 3.12 to 3.36 Å", "Ge2": "4 Mg (2 at 2.61, 1 at 2.69 and 1 at 2.84 Å) and 3 Pr (2 at 3.12 and 1 at 3.15 Å)"}, "shortest_distances_of_other_pairs_Å": {"Ge–Ge": 3.77}, "lowest_mixture_of_other_formulas": [{"formula": "PrMgGe", "space_group": "I4/mmm", "share_of_atoms": 0.471, "formation_energy_eV_per_atom": -0.725, "structure_is_by_analogy": true}, {"formula": "Pr4Mg5Ge6", "space_group": "Cmc2_1", "share_of_atoms": 0.294, "formation_energy_eV_per_atom": -0.714, "structure_is_from": "the Materials Project"}, {"formula": "Mg2Ge", "space_group": "Fm-3m", "share_of_atoms": 0.235, "formation_energy_eV_per_atom": -0.351, "structure_is_from": "the Materials Project"}], "energy_above_that_mixture_meV_per_atom": -7}, "notes_on_the_results": {"notes": ["The relaxed crystal is itself among the listed phases, one from the Materials Project, and the Materials Project or the COD lists a sample in its space group.", "The magnetic order is undecided, since the lowest states are too close to rank with confidence. One of them has a net moment of 0.8 μB per formula unit, and the values are for another.", "This is the lowest state found from seven collinear starts. The list's distances and energies, per magnetic atom, are from rougher runs with fewer k-points, on the structure relaxed from parallel spins. The differences below zero are too small for those runs to tell, and weren't followed up. The atoms that count as magnetic here are half of the Pr."]}, "run_times": {"relaxation_and_ground_state": ["The learned potential PET-OMat, first guess at the structure, which DFT may not use (17 atoms): 7 s on 4 vCPUs (AMD EPYC).", "Our DFT code, r²SCAN single point (17 atoms, 30 k-points, spin-polarised): 73 s on 4 vCPUs (AMD EPYC).", "Our DFT code, r²SCAN single point, 13 runs: from 7 s (17 atoms, 120 k-points, light settings) to 3.7 min (34 atoms, 60 k-points, spin-polarised, light settings) on 16 vCPUs (AMD EPYC), summing to 9.5 min.", "Our DFT code, r²SCAN relaxation (17 atoms, 108 k-points, 5 steps): 33 s on 16 vCPUs (AMD EPYC).", "Our DFT code, r²SCAN single point with band energies (17 atoms, 120 k-points, bands at 168 k-points): 25 s on 16 vCPUs (AMD EPYC).", "Together these used 2.9 vCPU-hours."]}}